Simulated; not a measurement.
{"formula": "Ba3Tb2P4S16", "space_group": "Pbcn", "property": "relaxed structure and ground state", "method": {"name": "r²SCAN0", "program": "our DFT code", "in_general": "The crystal is relaxed with density functional theory in our DFT code, a plane-wave PAW code, using r²SCAN0, a hybrid of r²SCAN with a quarter of exact exchange, with spin. DFT starts from a learned potential's guess (PET-MAD or PET-OMat) where that lies near the starting structure, and from the starting structure too where the guess goes far. A few collinear magnetic orders are tried wherever a moment survives, and the relaxation keeps the starting symmetry unless such an order lowers it. All this is at 0 K, for perfectly ordered crystals, without zero-point energy, spin–orbit coupling, a Hubbard U or long-range dispersion forces. Here r²SCAN relaxes each crystal first and searches its magnetic orders. r²SCAN0 then relaxes it again on a coarser k-mesh, and its energy is corrected to the usual mesh by the change that r²SCAN shows between the two. In HSE06, where we tested it, that leaves an error of about 2 meV per atom in an insulator, and up to 20 in a metal. Where both functionals give a crystal no moments and a gap of over 0.15 eV, and r²SCAN shows that the coarser mesh displaces its structure, that is corrected in the same way.", "caveats": ["Here k is in the reciprocal axes of the conventional cell. r²SCAN0 is meant for wide gaps. In our tests, those that it put under 5 eV were 0.8 eV too wide on average.", "Holding 4f in the core can leave false steps in formation energy against La and Lu, which keep it in the valence. We haven't measured them in r²SCAN0. A frozen 4f shell overstates the lanthanides' contraction. In our r²SCAN tests against measured cells, insulators' volumes were typically 2% too large with Pr or Nd and 1 to 2% too small with Dy to Tm, against 0.5% too large with Y, La or Lu.", "Our PAW files hold the 4f electrons of Tb in the core, as those of a trivalent ion, so its 4f moments and levels are left out unless a method treats that shell by name."]}, "notes": ["Tb is calculated as trivalent, with its 4f electrons held in the core, so their moment and levels are left out. Its PAW file is pslibrary's, regenerated by Quantum ESPRESSO 7.5's atomic code with an added f projector that was set by agreement with VASP.", "Holding 4f in the core can leave false steps in formation energy against La and Lu, which keep it in the valence. We haven't measured them in r²SCAN0. A frozen 4f shell overstates the lanthanides' contraction. In our r²SCAN tests against measured cells, insulators' volumes were typically 2% too large with Pr or Nd and 1 to 2% too small with Dy to Tm, against 0.5% too large with Y, La or Lu."], "values": {"volume_Å3_per_atom": 25.32, "density_g_per_cm3": 3.58, "formation_energy_eV_per_atom": -1.46, "band_gap_eV": 4.37, "least_direct_gap_eV": 4.39, "magnetic_order_without_4f_moments": "none"}, "structure": {"cell": {"a": 19.267, "b": 10.345, "c": 12.705}, "sites": [["Ba", "4c", 0, 0.1169, 0.25], ["Ba", "8d", 0.2271, 0.2098, 0.6078], ["Tb", "8d", 0.0735, 0.3722, 0.8875], ["P", "8d", 0.1026, 0.4958, 0.1398], ["P", "8d", 0.1311, 0.0636, 0.9513], ["S", "8d", 0.0173, 0.3886, 0.0998], ["S", "8d", 0.0327, 0.1196, 0.9148], ["S", "8d", 0.0688, 0.3211, 0.669], ["S", "8d", 0.1468, 0.0704, 0.1109], ["S", "8d", 0.1499, 0.1133, 0.3944], ["S", "8d", 0.1516, 0.4346, 0.2685], ["S", "8d", 0.1672, 0.4943, 0.5152], ["S", "8d", 0.1915, 0.2077, 0.8865]], "relaxed_in": "r²SCAN0", "starting_structure": "a measured one from the Crystallography Open Database", "before_relaxation": {"space_group": "Pbcn", "cell": {"a": 19.113, "b": 10.261, "c": 12.616}, "sites": [["Ba", "4c", 0, 0.1196, 0.25], ["Ba", "8d", 0.2278, 0.2111, 0.6112], ["Tb", "8d", 0.0736, 0.3715, 0.887], ["P", "8d", 0.1027, 0.4954, 0.1397], ["P", "8d", 0.1312, 0.0609, 0.9514], ["S", "8d", 0.0163, 0.3868, 0.1001], ["S", "8d", 0.0316, 0.1175, 0.9142], ["S", "8d", 0.0695, 0.3189, 0.6675], ["S", "8d", 0.1469, 0.0689, 0.1127], ["S", "8d", 0.1503, 0.1181, 0.3945], ["S", "8d", 0.1528, 0.4327, 0.2698], ["S", "8d", 0.1684, 0.4938, 0.5139], ["S", "8d", 0.1929, 0.2058, 0.8854]]}}, "measured": ["The calculation began from the structure of COD 4000674 (Klawitter et al., Chemistry of Materials, 2005, doi:10.1021/cm051860n)."], "notes_on_the_results": {"notes": ["Relaxed Ba₃Tb₂P₄S₁₆: space group Pbcn, 100 atoms in the primitive cell, 25.32 Å³ per atom, 3.58 g/cm³", "Neighbours: Ba1 has 8 S at 3.28 to 3.42 Å [distorted BaS₈ cube]. Ba2 has 9 S at 3.24 to 3.61 Å. Tb has 8 S at 2.75 to 3.03 Å. P1 and P2 have 4 S at 1.99 to 2.06 Å. S1 and S3 have 1 P at 2.04 to 2.05 Å, 2 Tb at 2.83 to 3.03 Å and 1 Ba at 3.35 to 3.41 Å. S2 and S6 have 1 P at 1.99 to 2.04 Å, 1 Tb at 2.75 to 2.92 Å and 1 Ba at 3.28 to 3.44 Å. S4 has 1 P at 2.05 Å and 3 Ba (1 at 3.29, 1 at 3.33 and 1 at 3.37 Å). S5 has 1 P at 2.00 Å and 2 Ba at 3.25 and 3.42 Å. S7 and S8 have 1 P at 2.02 to 2.06 Å, 1 Tb at 2.79 to 2.84 Å and 2 Ba at 3.24 to 3.61 Å. The shortest Ba–P distance is 3.90 Å.", "Formation energy: −1.460 eV per atom, from bcc Ba (space group Im-3m), hcp Tb (space group P6_3/mmc, with weak ferromagnetic 5d moments in r²SCAN0), black P (space group Cmce; measured enthalpies usually start from red P or else from white P, which lies higher) and orthorhombic S₈ (space group Fddd).", "Magnetism: no moments. Tb's 4f moment is left out, since its 4f electrons are held in the core.", "r²SCAN had relaxed the crystal to 25.43 Å³ per atom.", "Band gap (r²SCAN0): 4.37 eV, indirect, from Γ to a point near k = (0.03, 0.28, 0.27). At their nearest, the two edges' k-points lie 0.22 Å⁻¹ apart. The least direct gap is 4.39 eV, at a point near k = (0, 0, 0.22). On this structure r²SCAN's gap is 2.78 eV, and its least direct gap is 2.79 eV. Here k is in the reciprocal axes of the conventional cell. r²SCAN0 is meant for wide gaps. In our tests, those that it put under 5 eV were 0.8 eV too wide on average."]}, "run_times": {"this_calculation": ["The learned potential PET-OMat, first guess at the structure, which DFT may not use (100 atoms): 12 s on 4 vCPUs (Intel Xeon).", "Our DFT code, r²SCAN single point, 4 runs (100 atoms): from 37 s (4 k-points, spin-polarised) to 3.3 min (18 k-points) on 16 vCPUs, summing to 6.4 min.", "Our DFT code, r²SCAN relaxation (100 atoms, 4 k-points, 6 steps): 55 s on 16 vCPUs (Intel Xeon).", "Our DFT code, r²SCAN0 relaxation (100 atoms, 2 k-points, 6 steps): 5.3 h on 32 vCPUs (Intel Xeon).", "Our DFT code, r²SCAN single point with band energies, 3 runs (100 atoms, 4 k-points): from 2.3 min (bands at 17 k-points) to 9.0 min (bands at 36 k-points) on 16 vCPUs (Intel Xeon), summing to 15 min.", "Our DFT code, r²SCAN0 single point with band energies (100 atoms, 2 k-points, bands at 2 k-points): 65 min on 32 vCPUs (AMD EPYC).", "Together these used 210 vCPU-hours."]}}